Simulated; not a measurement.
{"formula": "K3CaPu2O6", "space_group": "C2/m", "property": "electric field gradients and quadrupole couplings", "method": {"name": "r²SCAN+U (U = 1 eV on Pu)", "program": "dft", "known_error": "In our tests on 74 crystals, none a known magnet or with a U, 83 quadrupole couplings lay typically 10% from the measured ones, but small ones can be far off, and in four salts with nearly degenerate d orbitals Fe's Mössbauer splittings were mostly 1.6 to 3 times too large."}, "notes": ["The gradients are for atoms at rest. Vzz is the tensor's principal value of largest size. A coupling is the size of eQVzz/h, for the isotope's tabulated quadrupole moment Q (Stone, IAEA, INDC(NDS)-0833, 2021). A site's number counts its element's sites in the structure's order.", "Spin–orbit coupling is left out, which can move the gradients at and beside Pu. In our tests it moved some heavy elements' by next to nothing, and Bi's in Bi₂Se₃ by over half.", "The gradients are those of the magnetic state, whose order, uneven filling of the orbitals or slight distortion can give a site a gradient or an asymmetry that the structure's symmetry forbids. Where it makes a site's atoms differ, the largest is given. An NQR line leaves out the hyperfine field of that order, which would split it.", "The remaining notes are on the crystal's structure and ground state.", "r²SCAN+U can choose the wrong magnetic order, or give one to a crystal that really has none."], "caution": "Some of these results are doubtful; see the notes after them.", "structure": {"cell": {"a": 6.149, "b": 10.557, "c": 6.505, "beta": 108.04}, "sites": [["K", "2a", 0, 0, 0], ["K", "4g", 0, 0.338, 0], ["Ca", "2d", 0, 0.5, 0.5], ["Pu", "4h", 0, 0.167, 0.5], ["O", "4i", 0.2214, 0, 0.6907], ["O", "8j", 0.2372, 0.3266, 0.6891]], "relaxed_in": "r²SCAN+U (U = 1 eV on Pu)", "starting_structure": "a calculated one from the Alexandria database"}, "values": {"sites": {"K1": {"Vzz_1e21_V_per_m2": -3.35, "asymmetry": 0.0, "Vzz_axis": "at 36° to its shortest bond (to O)", "isotope": "39K", "quadrupole_coupling_size_MHz": 4.89, "highest_NQR_line_MHz": 2.44}, "K2": {"Vzz_1e21_V_per_m2": -3.43, "asymmetry": 0.06, "Vzz_axis": "at 43° to its shortest bond (to O)", "isotope": "39K", "quadrupole_coupling_size_MHz": 5.0, "highest_NQR_line_MHz": 2.5}, "Ca": {"Vzz_1e21_V_per_m2": 2.95, "asymmetry": 0.2, "isotope": "43Ca", "quadrupole_coupling_size_MHz": 2.91, "highest_NQR_line_MHz": 0.621}, "Pu": {"Vzz_1e21_V_per_m2": null}, "O1": {"Vzz_1e21_V_per_m2": 0.28, "asymmetry": 0.96, "isotope": "17O", "quadrupole_coupling_size_MHz": 0.175, "highest_NQR_line_MHz": 0.047}, "O2": {"Vzz_1e21_V_per_m2": 0.34, "asymmetry": 0.93, "isotope": "17O", "quadrupole_coupling_size_MHz": 0.209, "highest_NQR_line_MHz": 0.056}}}, "ground_state": {"method": "r²SCAN+U", "program": "dft", "energy_above_hull_meV_per_atom": 0, "magnetic_order": "ferromagnetic", "kind_of_order_is_decided_in_this_method": false}, "notes_on_the_results": {"notes": ["In 10²¹ V/m², Vzz comes out as +41.0 (asymmetry 0.11) at Pu. That isn't given as a value, since the f shell may be partly filled, and this calculation can't be relied on for which of its orbitals are filled.", "At Ca, O1 and O2, a coarser mesh of k-points may change the gradient by up to a quarter, or by 0.04 × 10²¹ V/m² where it is small.", "Where the asymmetry is near 1, Vzz's sign and axis say little.", "The remaining notes are on the crystal's structure and ground state.", "The ground state's moments on plutonium are the spins alone, without the orbital moments that spin–orbit coupling brings. The real moments on plutonium, and their order, may be quite different, or they may vanish.", "The magnetic order is undecided, since the lowest states are too close to rank with confidence.", "The electrons with a U may settle in several states, and this is the lowest that a search found in this cell.", "The ground state's Fermi level lies about 0.2 eV above a gap of about 0.9 eV, with 1 electron between them for every 12 atoms, and about 0.4 eV below a gap of about 0.3 eV, with 1 hole between them for every 12 atoms.", "The crystal comes out as a metal with its U, which suits insulators: a U favours moments, and an order of charges or orbitals that would open a gap can be missed.", "Spin–orbit coupling takes the ground state's density of states at the Fermi level from 0.31 to 0.39 per eV per atom."]}, "run_times": {"this_property": ["r²SCAN+U single point with electric field gradients, 2 runs (12 atoms, spin-polarised): 45 s (8×8×8 k-mesh) and 64 s (972 k-points) on 16 vCPUs (AMD EPYC)."]}}